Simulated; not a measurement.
{"formula": "CsRh5S8", "space_group": "C2/m", "property": "effective masses", "method": {"name": "r²SCAN without spin–orbit coupling or phonons, as the bare bands' conductivity masses, averaged over each edge's carriers at 300 K", "program": "The DFT code and BoltzTraP2 26.3.1", "known_error": "We have no test on the edges of a gap that may lie between d levels, whose masses depend strongly on the functional."}, "notes": ["A carrier's mass is the harmonic mean over directions.", "The distance to the next band is the least at one k-point, among the states within 0.1 eV of the edge.", "Coordinates of k are in the reciprocal axes of the conventional cell."], "caution": "Some of these results are doubtful; see the notes after them.", "structure": {"cell": {"a": 18.174, "b": 3.527, "c": 8.685, "beta": 105.73}, "sites": [["Cs", "2a", 0, 0, 0], ["Rh", "2d", 0, 0.5, 0.5], ["Rh", "4i", 0.1599, 0, 0.4728], ["Rh", "4i", 0.2028, 0, 0.8289], ["S", "4i", 0.0778, 0, 0.6349], ["S", "4i", 0.2619, 0, 0.3444], ["S", "4i", 0.323, 0, 0.0162], ["S", "4i", 0.412, 0, 0.6622]], "relaxed_in": "r²SCAN", "starting_structure": "a calculated one from the Alexandria database"}, "values": {"electron_mass_mₑ": 1.8, "electron_masses_by_direction_mₑ": {"at 21° from [101]": 0.99, "along b": 1.5, "at 19° from [10−1]": 38}, "electron_density_of_states_mass_mₑ": 5.3, "effective_density_of_conduction_states_at_300_K_per_cm3": 3.1e+20, "conduction_bottom_at": "near k = (0.4, 0.4, 0.33)", "distance_to_the_next_conduction_band_eV": 0.17, "hole_mass_mₑ": 2.0, "hole_masses_by_direction_mₑ": {"at 14° from a": 0.87, "along b": 4.8, "at 14° from the normal to the ab plane": 6.8}, "hole_density_of_states_mass_mₑ": 4.5, "effective_density_of_valence_states_at_300_K_per_cm3": 2.4e+20, "valence_top_at": "zone-boundary point k = (1, 0, −0.5)", "distance_to_the_next_valence_band_eV": 0.09}, "ground_state": {"method": "r²SCAN", "program": "dft", "energy_above_hull_meV_per_atom": 0, "magnetic_order": "none"}, "notes_on_the_results": {"notes": ["The gap of these bands, 0.64 eV, is well under HSE06's with spin–orbit coupling, 1.39, but HSE06 can overstate the gaps of such compounds, so either may be the nearer.", "The remaining notes are on the crystal's structure and ground state.", "At its size, the gap in r²SCAN is typically 20 to 40% too narrow, by our tests, and can be under half the real one."]}, "run_times": {"this_property": ["r²SCAN single point with band energies, 5 runs (14 atoms, 96 k-points): from 8 s (bands at 60 k-points) to 39 s (bands at 281 k-points) on 16 vCPUs, summing to 1.8 min.", "r²SCAN single point with band energies (14 atoms, 96 k-points, bands at 1 k-point): 17 s on 4 vCPUs (Intel Xeon).", "BoltzTraP2, band interpolation and Boltzmann transport (14 atoms, 6 bands, 563 irreducible k-points): 6 s on 4 vCPUs (AMD EPYC).", "Together these used 31 vCPU-minutes."]}}